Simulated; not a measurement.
{"formula": "TaSb3O8", "space_group": "P1", "property": "spin–orbit splittings at the band edges", "method": {"name": "r²SCAN with spin–orbit coupling", "program": "dft", "known_error": "In our tests on 11 semiconductors with no atom heavier than tellurium, r²SCAN's split-off energies were typically 5% under the measured ones (in Carrier and Wei, arXiv:cond-mat/0403409), while its gaps are usually too narrow, and its spin splittings have had only one test against measurement (Sakano et al., arXiv:1205.3005)."}, "notes": ["The bands, and so the gap, were made self-consistent with spin–orbit coupling, with no atom moved.", "Coordinates of k are in the reciprocal axes of the conventional cell.", "The remaining notes are on the crystal's structure and ground state.", "The gap in r²SCAN is typically 20 to 30% too narrow, by our tests."], "structure": {"cell": {"a": 4.895, "b": 5.504, "c": 23.723, "alpha": 89.99, "beta": 90, "gamma": 90.07}, "sites": [["Ta", "1a", 0, 0, 0], ["Ta", "1a", -0.0015, 0.2592, 0.75], ["Ta", "1a", 0.0022, 0.2639, 0.2501], ["Ta", "1a", 0.508, 0.7591, 0.7502], ["Sb", "1a", 0.0024, 0.0033, 0.5001], ["Sb", "1a", 0.0441, 0.608, 0.3758], ["Sb", "1a", 0.0504, 0.6097, 0.8756], ["Sb", "1a", 0.4554, 0.1095, 0.8755], ["Sb", "1a", 0.4578, 0.1121, 0.3759], ["Sb", "1a", 0.4975, 0.5001, 0.0014], ["Sb", "1a", 0.5018, 0.5033, 0.5003], ["Sb", "1a", 0.5045, 0.7639, 0.2517], ["Sb", "1a", 0.5463, 0.1541, 0.6253], ["Sb", "1a", 0.5462, 0.1522, 0.1258], ["Sb", "1a", 0.9552, 0.6551, 0.1261], ["Sb", "1a", 0.9588, 0.6551, 0.6251], ["O", "1a", 0.1612, 0.9543, 0.4236], ["O", "1a", 0.164, 0.9526, 0.9242], ["O", "1a", 0.1703, 0.2863, 0.8295], ["O", "1a", 0.1684, 0.2859, 0.3299], ["O", "1a", 0.2055, 0.7149, 0.5292], ["O", "1a", 0.2113, 0.7143, 0.029], ["O", "1a", 0.2185, 0.9922, 0.2271], ["O", "1a", 0.2251, 0.0032, 0.7259], ["O", "1a", 0.2808, 0.5032, 0.7259], ["O", "1a", 0.2851, 0.4937, 0.2255], ["O", "1a", 0.2934, 0.213, 0.0278], ["O", "1a", 0.2984, 0.2148, 0.5292], ["O", "1a", 0.3348, 0.7864, 0.8291], ["O", "1a", 0.3351, 0.7849, 0.3304], ["O", "1a", 0.3422, 0.4539, 0.4239], ["O", "1a", 0.3414, 0.4514, 0.9237], ["O", "1a", 0.6631, 0.8127, 0.1742], ["O", "1a", 0.6636, 0.4827, 0.5795], ["O", "1a", 0.6652, 0.4799, 0.0802], ["O", "1a", 0.6706, 0.8157, 0.6737], ["O", "1a", 0.7099, 0.05, 0.2781], ["O", "1a", 0.7092, 0.7834, 0.4735], ["O", "1a", 0.7105, 0.0591, 0.778], ["O", "1a", 0.7157, 0.7715, 0.9755], ["O", "1a", 0.7848, 0.2726, 0.9772], ["O", "1a", 0.7946, 0.2834, 0.4736], ["O", "1a", 0.7895, 0.5488, 0.2793], ["O", "1a", 0.7954, 0.5588, 0.7779], ["O", "1a", 0.8358, 0.9791, 0.0801], ["O", "1a", 0.8348, 0.3153, 0.6738], ["O", "1a", 0.8408, 0.9826, 0.5794], ["O", "1a", 0.837, 0.3114, 0.1743]], "relaxed_in": "r²SCAN", "starting_structure": "a calculated one from the Materials Project"}, "values": {"r²SCAN_gap_without_the_coupling_eV": 2.6, "r²SCAN_gap_with_the_coupling_eV": 2.59, "valence_top_at": "near k = (0.08, 0, −0.33)", "conduction_bottom_at": "Γ", "valence_spin_splitting_meV": 3, "valence_spin_splitting_coefficient_α_eV_Å": "under 0.05", "conduction_spin_splitting_meV": 0, "conduction_spin_splitting_coefficient_α_eV_Å": 0.1}, "ground_state": {"method": "r²SCAN", "program": "dft", "energy_above_hull_meV_per_atom": 1, "magnetic_order": "none"}, "notes_on_the_results": {"notes": ["Without the coupling, neither edge is a threefold level that lies clear of the other bands, so no split-off energy is given.", "Spins at the valence edge: the band's two branches lie 2.9 meV apart. The edge lies 0.116 Å⁻¹ from the zone-boundary point k = (0, 0, 0.5), where time reversal makes them meet, and 2.2 meV higher than the band there. Near that point they have no splitting that is linear in k, or one with a coefficient under 0.05 eV Å. The fit gives about 0.014, which is too small to be resolved here.", "Spins at the conduction edge: the band's two branches lie within 1 meV of each other. Near Γ they part by 2αk, with a linear coefficient α of 0.10 eV Å roughly along [1 0 0] and next to nothing across it. The spins keep mostly to one axis, along [0 3 2]. Their component along it makes up 99% of their squared length, with each direction of k weighted by its splitting squared. Rashba's pattern makes up 54% of the spins' squared length, with the same weights."]}, "run_times": {"this_property": ["r²SCAN+SOC single point with band energies (48 atoms, 18 k-points, with a search for the band edges over many further k-points): 13 min on 16 vCPUs (Intel Xeon)."]}}